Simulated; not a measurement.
{"formula": "TaSb", "space_group": "P4/nmm", "property": "plasma frequency and Fermi velocity", "method": {"name": "r²SCAN+rVV10", "program": "The DFT code and BoltzTraP2 26.3.1", "known_error": "In our tests on 28 metals, its plasma frequencies missed the measured ones by 13% in the median and were mostly too high, most of all in the magnets Fe and FeSn, at 1.7 and 2.6 times the measured."}, "notes": ["BoltzTraP2 interpolated the bands from 3976 irreducible k-points. The sums over the Fermi surface are at 300 K, without spin–orbit coupling. The plasma frequency is Drude's, unscreened. All electrons are taken to have one mean free path λ, which isn't calculated. Correlations that make electrons heavier are left out."], "structure": {"origin_choice": 2, "cell": {"a": 3.542, "c": 6.553}, "sites": [["Ta", "2c", 0.25, 0.25, 0.1253], ["Sb", "2c", 0.25, 0.25, 0.6726]], "relaxed_in": "r²SCAN+rVV10", "starting_structure": "a calculated one from the Alexandria database"}, "values": {"plasma_frequency_eV": 3.64, "rms_fermi_velocity_1e5_m_per_s": 6.26, "resistivity_times_mean_free_path_1e-16_ohm_m2": 25.5, "lowest_plasma_frequency_eV": 3.07, "highest_plasma_frequency_eV": 3.89, "resistivity_times_mean_free_path_along_best_axis_1e-16_ohm_m2": 22.2, "resistivity_times_mean_free_path_along_worst_axis_1e-16_ohm_m2": 36.8}, "ground_state": {"method": "r²SCAN+rVV10", "program": "dft", "energy_above_hull_meV_per_atom": 101, "magnetic_order": "none"}, "notes_on_the_results": {"notes": ["The plasma frequency is 3.89 eV in the ab plane and 3.07 along c, with a root mean square of 3.64. On their own k-mesh, these sums have 0.27 states per eV and atom at the Fermi level.", "The resistivity times λ is 22.2 × 10⁻¹⁶ Ω m² in the ab plane and 36.8 along c, with a harmonic mean of 25.5.", "The remaining notes are on the crystal's structure and ground state.", "Spin–orbit coupling takes the ground state's density of states at the Fermi level from 0.25 to 0.17 per eV per atom."]}, "run_times": {"this_property": ["r²SCAN+rVV10 single point with band energies, 6 runs (4 atoms, 512 k-points): from 12 s to 22 s (both of those: bands at 320 k-points) on 4 vCPUs, summing to 1.7 min.", "r²SCAN+rVV10 single point with band energies, 4 runs (4 atoms, 512 k-points): from 6 s (bands at 555 k-points) to 11 s (bands at 1,988 k-points) on 16 vCPUs (AMD EPYC), summing to 37 s.", "BoltzTraP2, band interpolation and Boltzmann transport, 4 runs (4 atoms): from 7 s (4 bands, 90 irreducible k-points) to 23 s (4 bands, 1,470 irreducible k-points) on 4 vCPUs (AMD EPYC), summing to 51 s.", "BoltzTraP2, band interpolation and Boltzmann transport (4 atoms, 5 bands, 3,976 irreducible k-points): 79 s on 32 vCPUs (Intel Xeon).", "Together these used 62 vCPU-minutes."]}}